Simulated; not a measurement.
{"formula": "Cu2PtBr5", "space_group": "P1", "property": "effective masses", "method": {"name": "r²SCAN+rVV10 without spin–orbit coupling or phonons, as the bare bands' conductivity masses, averaged over each edge's carriers at 300 K", "program": "The DFT code and BoltzTraP2 26.3.1", "known_error": "We have no test on magnets, whose masses depend strongly on the functional."}, "notes": ["A carrier's mass is the harmonic mean over directions.", "The distance to the next band is the least at one k-point, among the states within 0.1 eV of the edge.", "Spin–orbit coupling on its heavy atoms can change the masses markedly.", "The moments are held in their order, which a real crystal may have lost at 300 K. Another order, even of nearly the same energy, can halve or double a heavy mass.", "The remaining notes are on the crystal's structure and ground state.", "r²SCAN binds monovalent Cu in halides too weakly against divalent Cu and the metal, by 0.3 to 0.5 eV for each Cu atom in our tests against measurement. So it makes the real CuCl, CuBr and CuI unstable, and halides with less Cu too stable.", "The ground state leaves out spin–orbit coupling, which may narrow its gap.", "r²SCAN+rVV10 can choose the wrong magnetic order, or give one to a crystal that really has none."], "caution": "Some of these results are doubtful; see the notes after them.", "values": {"electron_mass_mₑ": 0.68, "electron_masses_by_direction_mₑ": {"at 2° from a": 0.24, "at 2° from [01−1]": 9.5, "at 4° from [1−1−1]": 18}, "electron_density_of_states_mass_mₑ": 3.1, "effective_density_of_conduction_states_at_300_K_per_cm3": 1.4e+20, "distance_to_the_next_conduction_band_of_its_spin_eV": 0.69, "hole_mass_mₑ": 2.5, "hole_masses_by_direction_mₑ": {"at 16° from a": 0.98, "at 23° from b": 8.0, "at 21° from the normal to the ab plane": 13}, "hole_density_of_states_mass_mₑ": 6.2, "effective_density_of_valence_states_at_300_K_per_cm3": 3.8e+20, "distance_to_the_next_valence_band_of_its_spin_eV": 0.07}, "structure": {"cell": {"a": 6.065, "b": 6.561, "c": 6.507, "alpha": 76.51, "beta": 62.06, "gamma": 60.46}, "sites": [["Cu", "1a", 0, 0, 0], ["Cu", "1a", 0.0038, 0.6663, 0.3166], ["Pt", "1a", 0.5059, 0.6813, 0.9942], ["Br", "1a", -0.0271, 0.659, -0.0308], ["Br", "1a", 0.2044, 1.065, 0.1995], ["Br", "1a", 0.4196, 0.4687, 0.3704], ["Br", "1a", 0.5665, 0.8924, 0.6156], ["Br", "1a", 0.7687, 0.3069, 0.7858]], "relaxed_in": "r²SCAN+rVV10", "starting_structure": "a calculated one from the Alexandria database"}, "ground_state": {"method": "r²SCAN+rVV10", "program": "dft", "energy_above_hull_meV_per_atom": 67, "magnetic_order": "antiferromagnetic"}, "notes_on_the_results": {"notes": ["The gap of these bands, 0.17 eV, is well under HSE06's, 0.85, so a light band's mass is probably too light.", "The magnetic cell is twice as large as the crystal's primitive cell. That folds the bands, so the next band can be the same one, brought from another wavevector.", "The remaining notes are on the crystal's structure and ground state.", "The crystal's relaxation moved far from the starting structure.", "In r²SCAN+rVV10, a gap as narrow as this crystal's is often half the real one, or less."]}, "run_times": {"this_property": ["r²SCAN+rVV10 single point with band energies, 6 runs (16 atoms, 256 k-points, spin-polarised): from 60 s (bands at 1 k-point) to 3.4 min (bands at 320 k-points) on 16 vCPUs, summing to 13 min.", "BoltzTraP2, band interpolation and Boltzmann transport (16 atoms, 12 bands, 614 irreducible k-points): 10 s on 4 vCPUs (AMD EPYC).", "Together these used 3.5 vCPU-hours."]}}